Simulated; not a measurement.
{"material": "amorphous Ti₇₄Nb₂₀Ta₆ oxide", "nominal_atomic_percent": {"Nb": 6.39, "O": 68.05, "Ta": 1.92, "Ti": 23.64}, "how_its_cells_were_made": "The learned potential PET-MAD-S 1.6 cooled 6 melts of about 98 atoms (starting temperature 2700 to 3400 K) at 59 to 74 K/ps, with its pressure corrected to DFT's, to 45% of their starting temperature, and then to 300 K in a few ps. VASP, in r²SCAN+rVV10 without spin, then relaxed each glass's atoms and volume at 0 K. Springs kept the hot anions from pairing. So fast a quench leaves more disorder than a real glass has, and the composition may really crystallise or unmix.", "cell": "Number 3 of 6. One cell's values scatter about the glass's.", "atoms_in_the_cell": {"Nb": 6, "O": 66, "Ta": 2, "Ti": 23}, "structure": {"method": "A learned potential's quench, last relaxed in r²SCAN+rVV10 by our DFT code.", "cubic_cell_side_angstrom": 10.507, "positions_angstrom": {"Nb": [[8.79, 6.37, 8.67], [6.78, 8.88, 6.68], [1.65, 8.99, 1.3], [6.81, 7.76, 0.63], [5.94, 3.67, 8.14], [4.79, 9.87, 1.88]], "O": [[2.3, 1.34, 7.19], [7.16, 10.28, 8.11], [5.47, 5.9, 3.86], [2.89, 6.79, 4.42], [8.11, 8.13, 2.2], [0.49, 9.79, 7.43], [1.0, 7.48, 2.54], [10.29, 4.95, 8.75], [0.4, 5.23, 4.52], [2.37, 4.51, 3.23], [7.19, 3.1, 1.83], [0.08, 2.22, 8.36], [3.04, 0.02, 1.39], [6.81, 7.76, 5.14], [3.21, 8.5, 2.58], [5.75, 10.25, 5.99], [0.67, 0.29, 1.0], [10.37, 5.21, 1.97], [8.71, 1.11, 10.35], [9.41, 6.37, 0.11], [3.77, 1.52, 4.89], [5.33, 1.72, 8.97], [9.44, 3.26, 3.66], [4.0, 5.8, 1.35], [7.53, 2.44, 8.61], [1.63, 2.06, 3.17], [8.74, 0.46, 2.63], [7.06, 6.75, 9.64], [9.16, 6.23, 6.58], [8.85, 6.42, 3.72], [0.3, 9.62, 3.72], [10.23, 8.58, 0.86], [5.35, 0.15, 3.36], [5.64, 5.16, 6.98], [2.6, 8.07, 7.76], [5.82, 0.4, 0.68], [7.75, 9.35, 0.04], [0.12, 7.37, 8.41], [7.74, 4.8, 8.28], [1.6, 3.3, 5.4], [8.31, 8.08, 7.86], [5.1, 8.51, 0.08], [7.08, 5.95, 1.63], [3.93, 3.69, 8.55], [2.32, 8.27, 10.33], [0.83, 3.2, 1.15], [10.38, 1.13, 5.43], [7.59, 1.36, 4.64], [3.8, 4.28, 5.17], [5.78, 2.72, 6.46], [2.48, 1.96, 10.0], [8.94, 3.76, 10.44], [2.62, 9.54, 5.38], [0.6, 7.69, 5.58], [1.88, 5.2, 10.07], [5.63, 7.98, 2.45], [3.7, 2.57, 1.91], [5.6, 2.96, 3.92], [5.74, 4.29, 10.14], [9.61, 3.57, 6.51], [5.44, 8.13, 7.73], [8.75, 9.41, 5.73], [7.48, 4.44, 4.8], [3.84, 6.41, 9.14], [1.95, 5.52, 7.04], [3.65, 10.2, 8.54]], "Ta": [[6.95, 0.76, 9.59], [9.29, 10.3, 1.03]], "Ti": [[5.6, 4.45, 5.3], [4.06, 8.41, 8.91], [2.27, 9.91, 7.11], [7.29, 4.39, 0.66], [5.53, 1.3, 5.02], [7.64, 2.87, 3.64], [1.75, 6.45, 8.51], [0.65, 3.75, 3.07], [0.66, 2.28, 6.53], [0.06, 4.64, 0.19], [9.77, 7.0, 2.03], [4.07, 6.72, 2.89], [9.99, 8.39, 6.86], [3.47, 1.79, 8.62], [9.23, 3.33, 8.38], [9.37, 0.08, 4.43], [2.14, 5.2, 5.22], [1.64, 8.4, 4.34], [7.1, 6.96, 3.53], [3.36, 2.89, 3.72], [9.25, 5.04, 5.28], [2.14, 1.79, 1.34], [3.78, 5.0, 10.17]]}}, "density": {"method": "The volume that VASP's r²SCAN+rVV10 gave after the learned potential's quench.", "known_error": "It was 4% from the measured density (root mean square) in 45 oxide glasses and dense films.", "g_per_cm3": 4.4}, "thermal_conductivity": {"method": "Calculated by the harmonic theory of Allen and Feldman, in r²SCAN+rVV10 without spin, by our plane-wave PAW DFT code. That relaxed the cell's atoms again at its volume, to 0.003 eV/Å, and found its force constants by perturbation theory, at 500 eV and Γ. They were interpolated to 4×4×4 wavevectors, with the long-ranged forces of the Born charges. A mode's diffusivity sums its couplings to the others by the heat flux, and we gave that sum's delta function a Gaussian's standard deviation of 1.2 meV, which is four spacings of the lower half of the modes. The modes have Bose–Einstein statistics, and the structure is frozen at every temperature. Anharmonicity, the long free paths of sound waves, any electrons' heat and a film's interfaces are left out.", "known_error": "It usually reads low, and it failed its check on films. For about 55 bulk oxide glasses at room temperature, it gave a median 0.8 of the measured value, and 0.65 to 1.1 for eight in ten. About a quarter of those were measured as diffusivities, which we multiplied by our own heat capacities. For 19 oxide and nitride films the median was 0.8 too, but that range was 0.5 to 1.6, and it predicted the changes between one laboratory's films no better than assuming none. In–Zn and In–Ga–Zn oxides read 0.45 to 0.75, and no oxide of Hf or Zr could be checked. Other temperatures are nearly unchecked, and the cold values can be much lower still, as Si₃N₄'s was at 100 K.", "at_300_k_w_per_m_k": 1.08, "along_x_y_and_z_at_300_k_w_per_m_k": [1.17, 0.944, 1.12], "by_temperature_w_per_m_k": {"100 K": 0.48, "150 K": 0.703, "200 K": 0.867, "250 K": 0.988, "300 K": 1.08, "400 K": 1.19, "500 K": 1.26, "600 K": 1.3}}, "dielectric_response": {"method": "Perturbation theory in r²SCAN+rVV10 by our DFT code, on a shifted 2×2×2 mesh, with the ions' part from the harmonic modes at Γ. One soft mode can dominate that part in a cell.", "known_error": "These weren't themselves checked against measurements. In 356 oxide cells both constants were a median 2% above those of a method in VASP, whose static constant erred by about 25% against measured oxides. That one was 1.6 to 1.8 times too high for five of nine films with much La or Zr, and only 0.4 to 0.6 of the four highest measured constants, those of Nb₂O₅, SrTa₂O₆, LaLuO₃ and a bismuth borate.", "electronic_dielectric_constant": 5.29, "static_dielectric_constant": 27.3, "mean_born_charges_e": {"Nb": 6.26, "O": -2.59, "Ta": 6.17, "Ti": 5.27}}, "run_times": ["r²SCAN+rVV10 relaxation, perturbation theory with a field and Allen–Feldman sums in our DFT code (97 atoms): 474 s on 16 vCPUs (AMD EPYC)."]}